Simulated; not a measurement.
{"formula": "Na5Li3Ti5O14", "space_group": "P1", "property": "effective masses", "method": {"name": "r²SCAN without spin–orbit coupling or phonons, as the bare bands' conductivity masses, averaged over each edge's carriers at 300 K", "program": "The DFT code and BoltzTraP2 26.3.1"}, "notes": ["A carrier's mass is the harmonic mean over directions.", "The distance to the next band is the least at one k-point, among the states within 0.1 eV of the edge.", "Coordinates of k are in the reciprocal axes of the conventional cell.", "The remaining notes are on the crystal's structure and ground state.", "In a wide-gap oxide of Ti, V, Nb, Ta, Mo or W, the gap in r²SCAN is typically 0 to 15% below the measured edge of absorption, by our tests."], "caution": "Some of these results are doubtful; see the notes after them.", "values": {"electron_mass_mₑ": 6.6, "electron_masses_by_direction_mₑ": {"at 5° from the normal to the bc plane": 4.8, "at 6° from [011]": 5.9, "at 13° from [01−1]": 14}, "electron_density_of_states_mass_mₑ": 8.6, "effective_density_of_conduction_states_at_300_K_per_cm3": 6.3e+20, "conduction_bottom_at": "zone-boundary point k = (0.5, 0, −0.5)", "distance_to_the_next_conduction_band_eV": 0.01, "hole_mass_mₑ": 4.0, "hole_masses_by_direction_mₑ": {"at 12° from [011]": 2.0, "at 2° from a": 4.5, "at 9° from [01−1]": 26}, "hole_density_of_states_mass_mₑ": 6.4, "effective_density_of_valence_states_at_300_K_per_cm3": 4.1e+20, "valence_top_at": "Γ", "distance_to_the_next_valence_band_eV": 0.02}, "structure": {"cell": {"a": 5.177, "b": 6.967, "c": 8.153, "alpha": 90.22, "beta": 101.2, "gamma": 97.33}, "sites": [["Na", "1a", 0, 0, 0], ["Na", "1a", 0.1336, 0.3091, 0.3158], ["Na", "1a", 0.3977, 0.8459, 0.849], ["Na", "1a", 0.5607, 0.1368, 0.144], ["Na", "1a", 0.8429, 0.7109, 0.7136], ["Li", "1a", 0.0542, 0.1527, 0.6438], ["Li", "1a", 0.3434, 0.7119, 0.2153], ["Li", "1a", 0.6619, 0.4691, 0.4171], ["Ti", "1a", 0.1866, 0.4259, 0.9309], ["Ti", "1a", 0.498, 0.9894, 0.4971], ["Ti", "1a", 0.6134, 0.282, 0.7692], ["Ti", "1a", 0.7632, 0.5798, 0.0864], ["Ti", "1a", 0.9371, 0.8595, 0.3701], ["O", "1a", 0.0847, 0.6738, 0.9819], ["O", "1a", 0.1682, 0.8833, 0.5768], ["O", "1a", 0.2385, 0.9821, 0.2843], ["O", "1a", 0.32, 0.1796, 0.8792], ["O", "1a", 0.4319, 0.2691, 0.5539], ["O", "1a", 0.4558, 0.4499, 0.1598], ["O", "1a", 0.5269, 0.5366, 0.8549], ["O", "1a", 0.6121, 0.7512, 0.4552], ["O", "1a", 0.6929, 0.8286, 0.1226], ["O", "1a", 0.7036, 0.0262, 0.7308], ["O", "1a", 0.796, 0.1014, 0.4036], ["O", "1a", 0.8921, 0.3121, 0.0257], ["O", "1a", 0.9479, 0.4033, 0.7208], ["O", "1a", 0.9719, 0.5952, 0.3061]], "relaxed_in": "r²SCAN", "starting_structure": "a calculated one from the Materials Project"}, "ground_state": {"method": "r²SCAN", "program": "dft", "energy_above_hull_meV_per_atom": 17, "magnetic_order": "none"}, "notes_on_the_results": {"notes": ["The remaining notes are on the crystal's structure and ground state.", "Learned potentials relaxed some other structures of this formula and put them higher, and DFT didn't calculate them, so one may still be lower."], "on_the_method": {"known_error": "We have no test on bands as narrow as its electrons' and holes', whose masses depend strongly on the functional, and whose real carriers often hop as small polarons."}}, "run_times": {"this_property": ["r²SCAN single point with band energies, 5 runs (27 atoms, 40 k-points): from 25 s (bands at 98 k-points) to 1.8 min (bands at 320 k-points) on 16 vCPUs (Intel Xeon), summing to 5.9 min.", "BoltzTraP2, band interpolation and Boltzmann transport (27 atoms, 12 bands, 622 irreducible k-points): 11 s on 4 vCPUs (Intel Xeon).", "Together these used 96 vCPU-minutes."]}}